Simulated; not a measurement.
{"material": "amorphous SiO₂/largely crystalline HfO₂ with an oxide layer of 75% V and 25% Ta", "family": "dipole layers between amorphous silica and largely crystalline hafnia", "design": {"dopant": "Ta", "codopant": "V", "share": 75}, "added_cations_1e14_per_cm2": {"Ta": 1.81, "V": 5.44}, "method": "Learned potentials made this structure. NEP89 quenched the two films, and PET-MAD relaxed them, and then, with every mass set to 25 u, melted the middle of the stack at 5000 K, held it at 3200 K for 4.5 ps, cooled it to 1400 K in 9 ps and then to 100 K, and relaxed it. r²SCAN at 500 eV (PAW, Γ point, dipole correction) then relaxed it for up to 12 steps, towards 0.12 eV/Å. Atoms tagged 0 stayed where the potentials put them, and those tagged 2 moved as one body. The undoped stacks' and crystalline oxides' values were calculated beforehand in the DFT code, with the same PAW files. A threshold shift is the vacuum step of a blank, which is the same stack with a layer of HfO₂, less this stack's.", "check_against_measurements": "This method missed its check: for six elements, differences between mean shifts were 0.32 V off, where 0.25 was allowed and predicting no change gives 0.44. That supports a large change's direction, and not its size. The other quantities are unchecked. No measured shift was compared for V.", "limits": "There is no silicon channel, gate metal or fixed charge, and the layer was put at the interface by hand. The potentials have no explicit long-range electrostatics. PET-MAD's energies favour large dipoles more than r²SCAN's do, so it probably exaggerates differences between layers. The slab's free faces can set its gap. The melt's height is fixed by an assumed volume for each oxide, which the added thickness mostly repeats.", "note": "This is one small glass. Its step scatters from glass to glass by 0.6 to 1.2 V, depending on the layer, so only the mean of many is a prediction. A state's shares are as the DFT code divides it among the atoms, and another division would give other shares.", "zero_of_the_shifts": "The blank only adds HfO₂ to HfO₂, which should shift nothing, yet its vacuum step lies 0.26 ± 0.05 V from that of the stack with no layer, for an unknown cause. So the zero of these shifts is unsure by about that much, and those from the blank were mostly more negative than the measured ones.", "threshold_shift_of_all_cells_V": {"mean": -0.383, "standard_error": 0.068, "cells": 124, "mean_from_the_stack_with_no_layer": -0.123}, "r2SCAN": {"vacuum_step_hafnia_less_silica_eV": -1.673, "slab_gap_eV": 2.336, "highest_filled_state_shares": {"Si": 0.0, "O": 0.95, "Hf": 0.04, "V": 0.0, "Ta": 0.0}, "lowest_empty_state_shares": {"Si": 0.0, "O": 0.25, "Hf": 0.02, "V": 0.73, "Ta": 0.01}, "threshold_shift_V": 0.2, "largest_force_left_eV_per_angstrom": 0.117, "dopants": {"Ta": {"effective_coordination_number": 4.7, "oxygen_bond_angstrom": 1.91, "share_of_its_oxygens_on_Si": 0.12, "share_of_its_oxygens_on_Hf": 0.62}, "V": {"effective_coordination_number": 3.71, "oxygen_bond_angstrom": 1.71, "share_of_its_oxygens_on_Si": 0.14, "share_of_its_oxygens_on_Hf": 0.52}}, "Si_O_Si_bridges": 46, "oxygens_on_one_Si": 4, "O_O_bonds": 0}, "structure_from_the_learned_potentials": {"cell_angstrom": [10.5, 10.5, 30.0], "elements": "Si Si O O O O O Si O O Si O O O Si O O O Si O O Si Si O O O O Si O O O O Si O Si O Si O Si O O O O O Si O Si Si Si O O Si Si O O O O O O Si O O O O O Si O Si Si O Si O O O O Hf O Hf Hf Hf O O O O O O Hf Hf Hf O O O Hf Hf Hf O O O O O Hf O O O O Hf Hf O O Hf O Hf O O O Hf Hf O O O Hf Hf O O Hf O Hf Hf O Hf O Hf O O O O O O O O O O O O O V O O O O Ta O V V O V O Ta O O V O O O O O O O O O O V", "tags": "0001110101000000110010010001101100011110110111111000000001011011000101102221221221121121121221121121222211112222121212121211112221221111111122221111111111111111111111111111", "positions_angstrom": [[7.484, 8.54, 6.251], [7.099, 0.85, 6.24], [1.597, 6.34, 5.909], [1.908, 2.367, 12.769], [9.906, 10.448, 18.686], [8.385, 9.608, 11.985], [4.735, 9.194, 8.918], [1.696, 9.0, 11.603], [6.748, 2.186, 5.374], [0.722, 3.554, 10.802], [2.865, 2.581, 6.376], [6.34, 3.605, 7.484], [8.898, 7.745, 6.298], [1.711, 3.65, 5.94], [1.023, 4.974, 6.551], [5.766, 0.5, 7.14], [2.122, 5.01, 12.529], [5.3, 4.837, 12.21], [5.43, 6.338, 6.015], [4.28, 2.982, 5.736], [6.675, 2.765, 10.959], [6.027, 9.98, 8.39], [9.657, 0.68, 8.07], [7.858, 5.14, 11.797], [5.428, 6.012, 7.63], [2.886, 7.628, 7.866], [1.308, 4.886, 8.153], [2.067, 3.606, 11.734], [1.521, 6.306, 10.342], [9.919, 5.189, 6.359], [6.644, 0.242, 9.754], [10.222, 6.208, 12.259], [6.574, 5.019, 8.267], [10.076, 2.051, 8.864], [5.82, 3.424, 5.943], [1.889, 1.42, 9.954], [5.899, 1.329, 10.751], [10.387, 1.211, 14.049], [1.31, 6.309, 11.964], [6.456, 7.503, 5.585], [4.554, 1.465, 9.852], [9.642, 5.215, 9.916], [7.07, 8.876, 7.8], [1.959, 7.673, 12.522], [6.54, 4.369, 11.256], [6.252, 4.988, 9.806], [9.019, 6.064, 11.156], [0.846, 1.116, 12.762], [9.177, 9.092, 10.63], [3.097, 2.569, 7.976], [2.08, 8.963, 5.78], [1.762, 10.338, 6.61], [2.645, 7.499, 6.261], [8.332, 1.097, 7.26], [2.472, 10.2, 8.054], [7.482, 9.965, 5.44], [10.321, 6.966, 8.31], [2.695, 8.941, 10.338], [4.007, 6.961, 5.572], [0.494, 5.794, 9.217], [1.753, 10.28, 12.596], [2.395, 1.121, 5.856], [9.303, 10.03, 9.248], [3.267, 3.498, 10.636], [0.201, 0.15, 6.94], [9.241, 6.435, 7.188], [7.943, 5.784, 7.88], [0.422, 2.069, 10.227], [3.154, 8.936, 8.788], [0.221, 8.881, 11.008], [3.217, 2.263, 9.548], [5.884, 4.93, 5.287], [5.686, 4.181, 22.696], [5.688, 7.682, 22.69], [8.214, 0.688, 22.89], [8.307, 9.449, 19.526], [8.211, 7.686, 22.887], [4.43, 0.681, 24.274], [4.998, 7.416, 20.778], [9.679, 4.184, 24.285], [2.96, 7.678, 22.88], [9.083, 6.003, 17.27], [9.697, 2.192, 20.275], [0.439, 0.694, 22.692], [4.375, 3.248, 14.128], [6.735, 5.962, 21.009], [4.431, 4.179, 24.279], [6.766, 0.043, 16.642], [0.796, 9.496, 17.422], [5.72, 2.433, 24.653], [5.989, 5.272, 14.752], [0.435, 4.182, 22.702], [9.68, 7.685, 24.274], [7.705, 5.989, 19.091], [5.364, 4.106, 20.636], [3.28, 2.427, 24.708], [9.73, 9.551, 20.98], [7.109, 0.882, 18.789], [0.471, 9.436, 24.636], [2.332, 8.413, 16.15], [1.848, 9.432, 23.169], [0.437, 7.68, 22.692], [2.964, 0.684, 22.883], [3.281, 9.429, 24.694], [1.015, 4.268, 18.593], [8.119, 2.721, 19.211], [0.438, 4.011, 20.536], [6.591, 4.192, 18.956], [8.53, 5.94, 24.707], [9.683, 0.685, 24.277], [5.69, 0.692, 22.694], [1.844, 2.432, 23.182], [7.804, 9.022, 17.561], [5.719, 9.432, 24.641], [0.786, 0.93, 16.591], [7.096, 5.934, 23.179], [0.516, 0.593, 20.446], [8.211, 4.185, 22.899], [1.564, 2.402, 21.048], [3.281, 5.934, 24.705], [0.345, 7.758, 20.548], [7.098, 9.436, 23.177], [8.394, 7.332, 14.016], [6.204, 7.59, 19.187], [5.634, 0.798, 20.537], [4.137, 5.689, 20.62], [4.428, 7.679, 24.269], [1.843, 5.929, 23.181], [8.532, 9.435, 24.705], [8.404, 7.716, 16.025], [0.47, 5.936, 24.653], [7.096, 2.435, 23.184], [1.757, 9.342, 21.032], [4.316, 9.553, 21.097], [6.933, 9.643, 20.988], [8.29, 1.133, 16.101], [1.13, 5.91, 20.998], [6.668, 6.658, 17.024], [6.964, 2.456, 20.998], [4.433, 2.41, 20.518], [8.532, 2.434, 24.713], [5.719, 5.933, 24.646], [0.472, 2.431, 24.656], [2.96, 4.18, 22.896], [10.074, 8.626, 16.157], [5.562, 1.877, 13.881], [10.331, 1.232, 11.475], [1.958, 0.118, 18.951], [6.978, 2.576, 13.881], [4.526, 0.153, 18.899], [9.986, 1.875, 15.789], [0.96, 8.01, 18.718], [7.545, 8.686, 13.33], [4.723, 4.966, 13.884], [3.75, 8.088, 19.094], [3.337, 9.668, 19.628], [6.155, 8.164, 12.802], [10.458, 4.672, 17.14], [0.167, 3.668, 15.528], [8.913, 7.477, 19.764], [2.705, 6.801, 15.967], [3.493, 6.214, 14.516], [9.042, 4.622, 19.798], [5.49, 0.948, 12.301], [9.264, 3.096, 17.488], [5.483, 0.921, 15.318], [3.964, 6.416, 17.142], [1.306, 5.897, 16.325], [8.578, 7.537, 10.559], [7.33, 9.321, 15.043], [5.212, 8.933, 16.803], [5.284, 7.505, 17.583]]}, "structure_after_r2SCAN": {"cell_angstrom": [10.5, 10.5, 30.0], "elements": "Si Si O O O O O Si O O Si O O O Si O O O Si O O Si Si O O O O Si O O O O Si O Si O Si O Si O O O O O Si O Si Si Si O O Si Si O O O O O O Si O O O O O Si O Si Si O Si O O O O Hf O Hf Hf Hf O O O O O O Hf Hf Hf O O O Hf Hf Hf O O O O O Hf O O O O Hf Hf O O Hf O Hf O O O Hf Hf O O O Hf Hf O O Hf O Hf Hf O Hf O Hf O O O O O O O O O O O O O V O O O O Ta O V V O V O Ta O O V O O O O O O O O O O V", "tags": "0001110101000000110010010001101100011110110111111000000001011011000101102221221221121121121221121121222211112222121212121211112221221111111122221111111111111111111111111111", "positions_angstrom": [[7.484, 8.54, 6.251], [7.099, 0.85, 6.24], [1.597, 6.34, 5.909], [2.045, 2.339, 12.704], [10.758, 10.457, 18.501], [8.433, 9.686, 11.915], [4.735, 9.194, 8.918], [1.751, 8.966, 11.61], [6.748, 2.186, 5.374], [0.758, 3.543, 10.806], [2.865, 2.581, 6.376], [6.34, 3.605, 7.484], [8.898, 7.745, 6.298], [1.711, 3.65, 5.94], [1.023, 4.974, 6.551], [5.766, 0.5, 7.14], [2.195, 4.99, 12.52], [5.424, 4.592, 12.171], [5.43, 6.338, 6.015], [4.28, 2.982, 5.736], [6.855, 2.689, 10.871], [6.027, 9.98, 8.39], [9.657, 0.68, 8.07], [7.946, 5.085, 11.792], [5.428, 6.012, 7.63], [2.886, 7.628, 7.866], [1.308, 4.886, 8.153], [2.13, 3.608, 11.698], [1.561, 6.306, 10.328], [9.919, 5.189, 6.359], [6.678, 0.205, 9.74], [10.308, 6.142, 12.253], [6.574, 5.019, 8.267], [10.076, 2.051, 8.864], [5.82, 3.424, 5.943], [1.94, 1.427, 9.933], [5.983, 1.302, 10.744], [10.516, 1.186, 13.975], [1.388, 6.28, 11.953], [6.456, 7.503, 5.585], [4.612, 1.494, 9.889], [9.682, 5.207, 9.911], [7.07, 8.876, 7.8], [2.015, 7.645, 12.531], [6.685, 4.272, 11.198], [6.302, 4.963, 9.81], [9.09, 6.043, 11.172], [0.974, 1.099, 12.694], [9.236, 9.086, 10.612], [3.097, 2.569, 7.976], [2.08, 8.963, 5.78], [1.762, 10.338, 6.61], [2.645, 7.499, 6.261], [8.332, 1.097, 7.26], [2.472, 10.2, 8.054], [7.482, 9.965, 5.44], [10.321, 6.966, 8.31], [2.721, 8.913, 10.335], [4.007, 6.961, 5.572], [0.52, 5.805, 9.211], [1.861, 10.251, 12.583], [2.395, 1.121, 5.856], [9.346, 10.006, 9.23], [3.296, 3.542, 10.57], [0.201, 0.15, 6.94], [9.241, 6.435, 7.188], [7.943, 5.784, 7.88], [0.47, 2.069, 10.199], [3.154, 8.936, 8.788], [0.267, 8.863, 11.034], [3.27, 2.271, 9.538], [5.884, 4.93, 5.287], [6.559, 4.129, 22.473], [6.562, 7.63, 22.466], [9.087, 0.636, 22.667], [9.18, 9.44, 19.351], [9.084, 7.634, 22.664], [5.303, 0.629, 24.05], [5.834, 7.357, 20.574], [10.553, 4.132, 24.062], [3.833, 7.626, 22.657], [9.793, 5.999, 17.1], [10.562, 2.159, 20.12], [1.312, 0.642, 22.468], [4.745, 3.125, 14.31], [7.565, 5.92, 20.821], [5.304, 4.127, 24.055], [7.224, -0.005, 16.736], [1.554, 9.465, 17.132], [6.593, 2.381, 24.43], [6.5, 5.128, 14.553], [1.308, 4.13, 22.479], [10.553, 7.633, 24.051], [8.56, 5.939, 18.917], [6.188, 4.052, 20.431], [4.153, 2.375, 24.484], [10.611, 9.515, 20.786], [7.979, 0.832, 18.767], [1.344, 9.384, 24.413], [3.054, 8.415, 15.931], [2.721, 9.38, 22.946], [1.311, 7.628, 22.468], [3.837, 0.633, 22.659], [4.154, 9.377, 24.471], [1.777, 4.21, 18.327], [8.949, 2.684, 19.113], [1.305, 3.973, 20.304], [7.432, 4.153, 18.789], [9.403, 5.888, 24.483], [10.556, 0.634, 24.053], [6.564, 0.64, 22.471], [2.717, 2.38, 22.958], [8.443, 8.965, 17.477], [6.592, 9.381, 24.417], [1.361, 0.886, 16.323], [7.969, 5.882, 22.955], [1.406, 0.553, 20.221], [9.084, 4.133, 22.676], [2.444, 2.356, 20.804], [4.154, 5.882, 24.481], [1.194, 7.721, 20.315], [7.972, 9.384, 22.954], [8.703, 7.39, 13.884], [6.908, 7.327, 18.895], [6.494, 0.733, 20.323], [4.963, 5.642, 20.467], [5.302, 7.627, 24.045], [2.716, 5.877, 22.958], [9.406, 9.383, 24.482], [9.019, 7.778, 15.846], [1.343, 5.884, 24.429], [7.969, 2.384, 22.96], [2.631, 9.298, 20.773], [5.153, 9.561, 20.814], [7.758, 9.512, 20.78], [8.74, 1.153, 16.199], [1.99, 5.869, 20.758], [7.372, 6.536, 16.638], [7.784, 2.432, 20.84], [5.301, 2.329, 20.211], [9.405, 2.382, 24.489], [6.592, 5.881, 24.422], [1.345, 2.379, 24.432], [3.833, 4.129, 22.673], [10.742, 8.61, 15.964], [5.888, 1.758, 13.932], [10.424, 1.198, 11.44], [2.877, 0.058, 18.66], [7.306, 2.441, 13.817], [5.575, -0.018, 18.524], [10.438, 1.836, 15.745], [1.712, 8.006, 18.464], [7.785, 8.766, 13.348], [5.128, 4.795, 13.878], [4.5, 8.012, 18.888], [4.229, 9.619, 19.319], [6.302, 8.306, 13.068], [11.154, 4.652, 16.924], [0.697, 3.607, 15.342], [9.734, 7.448, 19.583], [3.345, 6.779, 15.783], [4.008, 6.188, 14.305], [9.886, 4.592, 19.662], [5.638, 0.938, 12.31], [9.955, 3.093, 17.374], [5.936, 0.791, 15.358], [4.583, 6.262, 16.927], [1.92, 5.907, 16.086], [8.636, 7.524, 10.616], [7.919, 9.427, 15.026], [5.876, 8.713, 16.569], [6.004, 7.269, 17.304]]}, "run_times": ["melt and quench of 2 cells with the learned potential PET-MAD, 64 runs (172 atoms): 4,335 to 5,712 s each on 4 vCPUs (AMD EPYC).", "r²SCAN relaxation, 128 runs (172 atoms): 114 to 1,247 s each on 16 vCPUs (AMD EPYC, Intel Xeon).", "HSE06 single point, 4 runs (172 atoms): 740 to 2,369 s each on 16 vCPUs (AMD EPYC, Intel Xeon)."]}